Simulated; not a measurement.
{"defect": "interstitial H", "place": "2.4 Å into the amorphous ZrO₂ from interface 2, the first interface of SiO₂ with ZrO₂", "stack": "ZrO₂/SiO₂ on Si(001)", "series": ["interstitial H in a stack of ZrO₂/SiO₂ on Si(001), by its depth at interface 2, the first interface of SiO₂ with ZrO₂"], "model": "The clean cell has 289 atoms and is 10.9 × 10.9 Å in the plane. It repeats 16 Å of Si, 6 Å of amorphous SiO₂, 10 Å of amorphous ZrO₂ and 6 Å of amorphous SiO₂, with no vacuum. The cell is a periodic stack of 16 Å of Si(001), at its own r²SCAN lattice in the plane, and 10 Å of amorphous ZrO₂, of about 5.5 g/cm³, with 6 Å of amorphous SiO₂ between them on each side. The channel's two faces have 24 Si–O and 4 Si–H bonds, and 2 Si–Si between their own atoms. The film has just enough oxygen to close every shell. The learned potentials NEP89 and PET-MAD melted the film and cooled it over about 160 ps, with restraints that kept the faces' chosen bonds, the layers and a small dipole, and kept it from crystallising. It was chosen from several such quenches for a clean gap and a weak field in the channel, in r²SCAN, as HfO₂/SiO₂ on Si(001), whose elements were then changed. r²SCAN made and undid 12 defects in it, to let it settle, and relaxed its atoms and its period. A real interface has many local structures, and this is only one model.", "method": "Plane-wave PAW DFT in our DFT code, with waves that fade out about a cutoff of 510 eV and end at 561, the one k-point (¼, ¼, ¼) and 0.01 eV of Gaussian smearing. The meta-GGA r²SCAN and the screened hybrid HSE06 each relaxed all the atoms, at a fixed lattice. The learned potential PET-MAD, which knows no charge, relaxed 116 starts near this site and proposed 32 forms. Rough neutral single points, and then the relaxed states' orbitals, suggested which charges could be stable with the Fermi level between about -1.6 and 1.9 eV on HSE06's scale below. No charge past ±4 was tried, nor past ±2 in a cell that differs from the clean one only by an O atom or an added H. r²SCAN relaxed the likeliest forms, and some that were built by rule, with the charge +1, 0 or −1. In each charge that it held, it also relaxed any new form among the lowest two that another learned potential found from those forms and 32 or more distortions. That search had two rounds, whose starts and forms are counted together, repeats included. The second had more and other distortions, and handed up to twice as many forms to r²SCAN. HSE06 relaxed the lowest of them and further starts, with the charge +1, 0 or −1. Each charge's lowest state was then solved again, in every functional, with a free spin and a search for lower electronic states. A charge counts only if it stays at the defect. Its periodic images are removed by this study's own solution of Komsa and Pasquarello's model, with a Gaussian charge and a fitted dipole between layers of calculated permittivity, lined up at the far atoms. As a check, HSE06 relaxed each state again in a cell of twice the area, without that search. A layer's band edges are calculated apart, in the same functional on a k-mesh, and lined up by the potential at its inner atoms. They are the bulk material's, and lack a thin layer's confinement, though a monolayer's are those of the lone sheet. A crystal's have r²SCAN's shift from spin–orbit coupling, which nothing else has, and a glass's lie in the tails of its bands. No energy has vibrations or temperature.", "known_errors": "Against 10 measured levels of dangling bonds at Si and SiC under SiO₂, HSE06 was 0.58 eV off on average (28% of the gap). That failed our check, as it did no better between like cases than predicting no change. On Si its +1/0 levels were on average 0.31 eV too low (28%), and its 0/−1 levels 0.13 eV too high (12%). On SiC those of a C adatom over a second-layer C, which may not be the measured centre, were 2.01 eV too high (62%). Against 46 measured levels of main-group defects in bulk crystals, placed in the middle of such stacks' channels, HSE06 gave a value for 43, and was 0.13 eV off on average (7% of the gap). That missed our marks, but beat predicting no change between like cases. Against 24 measured levels of transition metals placed likewise, HSE06 was 0.18 eV off on average (13% of the gap). That passed our check. Against 9 measured levels in insulators, which are less surely assigned, HSE06 gave a value for 7, and was 0.54 eV off on average (8% of the insulator's calculated gap), mostly too low. That missed our marks, but beat predicting no change between like cases. Against 36 measured valence offsets at insulators, HSE06 was 0.73 eV off on average (36% of their size), mostly too low. That missed our marks, but beat predicting no change between like cases. HSE06's isotropic hyperfine couplings were a median of 22% from 9 measured ones. That missed our marks, but beat predicting no change between like cases. This stack's HSE06 barrier for holes from Si into amorphous SiO₂, as a mean over its interfaces, is 0.61 eV (14%) under the median of 4 laboratories' measurements. This stack's HSE06 barrier for electrons from the valence edge of Si into amorphous SiO₂, as a mean over its interfaces, is 0.63 eV (15%) under the median of 2 laboratories' measurements. A 4×4 k-mesh moved r²SCAN's formation energies of seven defects by up to 0.03 eV (about 1%) in a stack on Si that is 12 Å wide, and a Si vacancy's by 0.18 eV (about 5%) in one of 11 Å. The search for forms had one round unless the method says two, and it can miss a lower one, above all in a glass. After one round, a harder search put some charge over 0.1 eV lower in r²SCAN in 18 of 70 random defects, by 0.55 eV on average (19% of those formation energies) and up to 1.3. After two, a third round did so in 8 of 50 others, by 0.47 eV on average (23% of those formation energies) and up to 1.0. A state with fewer than two unpaired electrons had our DFT code's light search for lower electronic states, and its standard one lowered none of 180 such states. In 139 defects, VASP's r²SCAN levels on the same structures differed by 0.02 eV on average (0.8% of the first layer's HSE06 gap).", "notes": ["In HSE06's charge 0 the H is no atom or hydride, but still a proton on an anion, and each electron beyond charge +1 lies on the stack's own atoms beside it.", "In a cell of twice the area, charge +1 relaxed to other bonds, which is part of its change there.", "The defect may have further levels in its own layer's wider gap, since a charge whose orbital lies in the bands of Si can't be kept on it here.", "At a level outside the gap of Si, one of the two charges would in time give its carrier to those bands. It stays at the defect here, since this thin cell's gap is wider or its own atoms hold it."], "conventions": "Edges, levels and orbitals count from each functional's own valence edge of Si, where that layer comes nearest to the defect. A formation energy has the Fermi level there, and exchanges atoms with H₂ molecules. Atoms keep their numbers in the clean stack. The near atoms' places count from the defect's centre, with z across the layers. Each is at its periodic image nearest that, so a bond may cross the cell's edge. An IAO charge is an atom's charge in our DFT code's intrinsic atomic orbitals. A distortion includes any shift of whole layers against each other, which so small a cell can exaggerate.", "band_edges_eV": {"HSE06": {"Si": {"valence": 0.0, "conduction": 1.13}, "amorphous SiO₂": {"valence": -3.47, "conduction": 4.0}, "amorphous ZrO₂": {"valence": -3.13, "conduction": 1.93}}, "HISS": {"Si": {"valence": 0.0, "conduction": 1.41}, "amorphous SiO₂": {"valence": -3.98, "conduction": 4.56}, "amorphous ZrO₂": {"valence": -3.55, "conduction": 2.3}}, "TASK": {"Si": {"valence": 0.0, "conduction": 1.0}, "amorphous SiO₂": {"valence": -3.22, "conduction": 5.28}, "amorphous ZrO₂": {"valence": -2.88, "conduction": 1.8}}, "r²SCAN": {"Si": {"valence": 0.0, "conduction": 0.76}, "amorphous SiO₂": {"valence": -2.87, "conduction": 3.49}, "amorphous ZrO₂": {"valence": -2.68, "conduction": 1.32}}, "G₀W₀ from HSE06, in the bulk crystal, on HSE06's scale, with no like correction to the defect's levels": {"known_error": "G₀W₀'s edges aren't shown to be better than the hybrids'. It has no vertex terms or vibrations, its gap of Si is 1.41 eV, or 26% over the 1.12 measured at room temperature, and a start from r²SCAN made seven crystals' gaps 6 to 15% narrower.", "Si": {"valence": -0.55, "conduction": 0.86}}}, "lowest held charges as the Fermi level rises through the gap of Si": {"HSE06": ["+1", "−1"], "HISS": ["+1", "−1"], "TASK": ["+1", "−1"], "r²SCAN": ["+1", "−1"]}, "charge_transition_levels": [{"charges": "+1/0", "eV": {"HSE06": 1.26, "HISS": 1.45, "TASK": 1.0, "r²SCAN": 0.96}, "against Si": {"over the conduction edge": ["HSE06", "HISS", "r²SCAN"], "in the gap": ["TASK"]}, "in_HSE06": {"both_charges_can_be_the_lowest": false, "mass_weighted_distortion_angstrom_root_u": 7.5, "note": "The two charges differ in their bonds, so the distortion and any relaxation energy include that rebonding, which may have a barrier.", "note_on_the_distortion": "Its largest move is O149's, about 6 Å from the defect, and may be a rearrangement of the stack's own. The atoms within 5 Å of the defect give 5.1 Å√u.", "from the edges of Si, eV": {"over_valence": 1.26, "under_conduction": -0.14}, "from the edges of amorphous SiO₂, eV": {"over_valence": 4.73, "under_conduction": 2.74}, "from the edges of amorphous ZrO₂, eV": {"over_valence": 4.4, "under_conduction": 0.67}, "eV in a cell of twice the area": 1.18}}, {"charges": "+1/−1", "eV": {"HSE06": 0.73, "HISS": 0.89, "TASK": 0.33, "r²SCAN": 0.37}, "against Si": {"in the gap": ["HSE06", "HISS", "TASK", "r²SCAN"]}, "in_HSE06": {"both_charges_can_be_the_lowest": true, "mass_weighted_distortion_angstrom_root_u": 17.4, "note": "The two charges differ in their bonds, so the distortion and any relaxation energy include that rebonding, which may have a barrier.", "from the edges of Si, eV": {"over_valence": 0.73, "under_conduction": 0.4}, "from the edges of amorphous SiO₂, eV": {"over_valence": 4.19, "under_conduction": 3.28}, "from the edges of amorphous ZrO₂, eV": {"over_valence": 3.86, "under_conduction": 1.21}, "eV in a cell of twice the area": 0.74}}, {"charges": "0/−1", "eV": {"HSE06": 0.19, "HISS": 0.33, "TASK": -0.34, "r²SCAN": -0.23}, "against Si": {"in the gap": ["HSE06", "HISS"], "under the valence edge": ["TASK", "r²SCAN"]}, "in_HSE06": {"both_charges_can_be_the_lowest": false, "mass_weighted_distortion_angstrom_root_u": 14.8, "note": "The two charges differ in their bonds, so the distortion and any relaxation energy include that rebonding, which may have a barrier.", "from the edges of Si, eV": {"over_valence": 0.19, "under_conduction": 0.94}, "from the edges of amorphous SiO₂, eV": {"over_valence": 3.66, "under_conduction": 3.82}, "from the edges of amorphous ZrO₂, eV": {"over_valence": 3.32, "under_conduction": 1.74}, "eV in a cell of twice the area": 0.29}}], "U = E(q+1) + E(q−1) − 2E(q), in eV, by q": {"0": {"HSE06": -1.08, "HISS": -1.12, "TASK": -1.34, "r²SCAN": -1.2}}, "charge_states": [{"charge": "+1", "formation_energy_eV": {"HSE06": -0.65, "HISS": -0.84, "r²SCAN": -0.29}, "in_HSE06": {"net_spin_moment_mu_B": 0, "atoms": [{"atom": "H290", "bonds_angstrom": {"O125": 0.963}, "iao_charge": 0.4}, {"atom": "Zr123", "bonds_angstrom": {"O218": 2.034, "O265": 2.052, "O142": 2.085, "O270": 2.117, "O261": 2.181, "O247": 2.199}, "iao_charge": 1.58, "iao_charge_in_the_clean_stack": 1.64}, {"atom": "O193", "bonds_angstrom": {"Zr174": 2.03, "Zr204": 2.049, "Zr283": 2.337}, "bond_angles_degrees": [97.1, 112.2, 136.0], "iao_charge": -0.81, "iao_charge_in_the_clean_stack": -0.81}, {"atom": "O125", "bonds_angstrom": {"H290": 0.963, "Zr182": 2.09, "Zr174": 2.179}, "bond_angles_degrees": [104.9, 120.2, 130.1], "iao_charge": -0.77, "iao_charge_in_the_clean_stack": -0.8}, {"atom": "Zr208", "bonds_angstrom": {"O128": 2.069, "O256": 2.096, "O286": 2.117, "O277": 2.118, "O273": 2.126, "O200": 2.212, "O173": 2.342}, "iao_charge": 1.59, "iao_charge_in_the_clean_stack": 1.58}, {"atom": "O149", "bonds_angstrom": {"Zr283": 1.984, "Zr141": 2.093, "Zr274": 2.421}, "bond_angles_degrees": [93.2, 102.2, 152.6], "iao_charge": -0.79, "iao_charge_in_the_clean_stack": -0.75}, {"atom": "Zr268", "bonds_angstrom": {"O244": 2.051, "O270": 2.069, "O281": 2.092, "O212": 2.106, "O197": 2.153, "O261": 2.341}, "iao_charge": 1.64, "iao_charge_in_the_clean_stack": 1.61}, {"atom": "Zr239", "bonds_angstrom": {"O241": 1.96, "O231": 1.98, "O215": 2.073, "O256": 2.111, "O132": 2.152, "O121": 2.537}, "iao_charge": 1.66, "iao_charge_in_the_clean_stack": 1.67}], "new_bonds_angstrom": {"O121–Zr239": 2.54, "O125–H290": 0.96, "O149–Zr274": 2.42, "Zr174–O273": 2.23, "O193–Zr283": 2.34}, "broken_bonds_angstrom": {"Zr123–O193": 3.56, "O125–Zr208": 3.44, "O149–Zr268": 3.48, "Zr239–O273": 3.74, "Zr239–O286": 3.43}, "largest_move_of_a_host_atom_angstrom": {"within 5 Å": 1.28, "beyond": 1.0}, "included_correction_for_periodic_images_eV": -0.14, "near_atoms_angstrom": {"H290": [0.01, -0.01, 0.04], "O125": [-0.39, 0.84, 0.26], "O265": [0.8, -2.15, 0.34], "O270": [0.51, -0.13, 2.47], "O252": [-0.07, -1.18, -2.4], "Zr182": [-1.37, 2.22, -0.96], "O286": [-2.21, 0.47, -1.65], "Zr174": [-1.2, 1.19, 2.26], "O277": [-2.0, -2.01, -0.21], "O197": [2.71, 1.01, 0.47], "Zr230": [-0.36, -3.04, -1.1], "Zr123": [0.55, -2.24, 2.37], "O273": [-3.05, 1.07, 1.03], "O195": [0.52, 3.42, -0.39], "O263": [-1.42, 3.05, 1.0], "Zr208": [-3.5, -0.53, -0.31], "Zr268": [2.48, 0.48, 2.54], "O193": [-2.27, -0.23, 3.24], "O142": [-1.16, -3.39, 2.02], "O121": [3.45, 1.63, -2.06], "O244": [2.36, 2.51, 2.78], "O261": [2.33, -1.66, 3.48], "O215": [-3.35, 2.95, -0.76], "O218": [1.99, -3.66, 2.12], "O128": [-4.31, -0.99, 1.54], "O173": [-3.79, -1.29, -2.5], "Zr274": [-3.49, 3.4, 1.4], "O212": [4.42, -0.34, 2.67], "O200": [-4.55, -2.47, -0.42], "Zr283": [-4.39, 0.62, 2.75], "O256": [-5.21, 0.52, -0.92], "O281": [2.78, 0.65, 4.61], "O247": [0.37, -3.49, 4.18], "O231": [4.57, 3.17, -0.55], "Zr204": [-2.19, -1.12, 5.08], "Zr239": [-5.03, 2.4, -1.85], "O149": [5.47, 2.26, 2.31], "Zr141": [4.21, 3.85, 2.81], "O241": [-4.98, 1.82, -3.72], "O132": [-5.17, 4.49, -2.36]}}, "change of HSE06's formation energy in a cell of twice the area, eV": -0.02, "higher_forms_without_the_electronic_search": {"HSE06": [{"eV_higher": 0.11, "net_spin_moment_mu_B": 0, "new_bonds_angstrom": {"O121–Zr239": 2.45, "O125–H290": 0.96, "Zr174–O273": 2.15}, "broken_bonds_angstrom": {"O125–Zr208": 3.49, "Zr174–O279": 2.94, "Zr239–O273": 3.96, "Zr239–O286": 3.43}}], "r²SCAN": [{"eV_higher": 0.14, "net_spin_moment_mu_B": 0, "new_bonds_angstrom": {"O121–Zr239": 2.44, "O125–H290": 0.97, "Zr174–O273": 2.21}, "broken_bonds_angstrom": {"O125–Zr208": 3.44, "Zr174–O279": 2.84, "Zr239–O273": 3.87, "Zr239–O286": 3.38}}, {"eV_higher": 0.32, "net_spin_moment_mu_B": 0, "new_bonds_angstrom": {"O121–Zr239": 2.5, "O125–Zr253": 2.26, "O125–H290": 0.97, "Zr174–O273": 2.18, "O195–Zr260": 2.77}, "broken_bonds_angstrom": {"O125–Zr174": 3.75, "O125–Zr208": 4.52, "Zr239–O273": 3.92, "Zr239–O286": 3.61}}, {"eV_higher": 0.38, "net_spin_moment_mu_B": 0, "new_bonds_angstrom": {"O121–Zr239": 2.55, "O124–Zr150": 2.59, "O125–Zr253": 2.29, "O125–H290": 0.97, "Zr174–O273": 2.25, "O193–Zr283": 2.47, "O195–Zr260": 2.73, "Zr204–O227": 2.74}, "broken_bonds_angstrom": {"Zr123–O193": 3.5, "O125–Zr174": 3.69, "O125–Zr208": 4.47, "Zr239–O273": 3.79, "Zr239–O286": 3.58}}, {"eV_higher": 0.54, "net_spin_moment_mu_B": 0, "new_bonds_angstrom": {"O121–Zr239": 2.56, "O149–Zr274": 2.42, "Zr174–O273": 2.24, "Zr182–O273": 2.81, "O190–Zr230": 2.48, "O193–Zr283": 2.36, "Zr204–O227": 2.82, "Zr245–O249": 2.46, "O265–H290": 0.99}, "broken_bonds_angstrom": {"Zr123–O193": 3.49, "O125–Zr208": 3.38, "O149–Zr268": 3.45, "Zr239–O273": 3.69, "Zr239–O286": 3.31}}, {"eV_higher": 0.66, "net_spin_moment_mu_B": 0, "new_bonds_angstrom": {"O190–Zr230": 2.78, "O265–H290": 0.97}}, {"eV_higher": 0.74, "net_spin_moment_mu_B": 0, "new_bonds_angstrom": {"O190–Zr230": 2.53, "O277–H290": 0.99}}, {"eV_higher": 0.81, "net_spin_moment_mu_B": 0, "new_bonds_angstrom": {"O121–Zr239": 2.67, "O124–Zr150": 2.71, "O149–Zr274": 2.42, "Zr174–O273": 2.29, "O190–Zr230": 2.42, "O193–Zr283": 2.33, "Zr245–O249": 2.58, "O277–H290": 0.99}, "broken_bonds_angstrom": {"Zr123–O193": 3.62, "O125–Zr208": 3.25, "O149–Zr268": 3.47, "Zr239–O273": 3.65, "Zr239–O286": 3.25}}]}}, {"charge": "0", "formation_energy_eV": {"HSE06": 0.61, "HISS": 0.6, "r²SCAN": 0.67}, "in_HSE06": {"net_spin_moment_mu_B": 1, "atoms": [{"atom": "H290", "bonds_angstrom": {"O125": 0.961}, "iao_charge": 0.39}, {"atom": "Zr144", "bonds_angstrom": {"O229": 2.06, "O195": 2.087, "O130": 2.112, "O158": 2.154, "O196": 2.22, "O263": 2.23}, "iao_charge": 1.42, "iao_charge_in_the_clean_stack": 1.61}, {"atom": "Zr182", "bonds_angstrom": {"O164": 1.984, "O125": 2.122, "O215": 2.161, "O286": 2.168, "O195": 2.193, "O263": 2.215}, "iao_charge": 1.49, "iao_charge_in_the_clean_stack": 1.6}, {"atom": "Zr123", "bonds_angstrom": {"O218": 2.049, "O265": 2.065, "O142": 2.08, "O270": 2.121, "O261": 2.132, "O247": 2.214}, "iao_charge": 1.58, "iao_charge_in_the_clean_stack": 1.64}, {"atom": "O193", "bonds_angstrom": {"Zr174": 2.022, "Zr204": 2.026, "Zr283": 2.453}, "bond_angles_degrees": [97.5, 110.6, 137.8], "iao_charge": -0.81, "iao_charge_in_the_clean_stack": -0.81}, {"atom": "O125", "bonds_angstrom": {"H290": 0.961, "Zr182": 2.122, "Zr174": 2.174}, "bond_angles_degrees": [106.4, 121.3, 129.3], "iao_charge": -0.78, "iao_charge_in_the_clean_stack": -0.8}, {"atom": "Zr208", "bonds_angstrom": {"O128": 2.09, "O256": 2.096, "O273": 2.098, "O286": 2.11, "O277": 2.112, "O200": 2.246, "O173": 2.386}, "iao_charge": 1.58, "iao_charge_in_the_clean_stack": 1.58}, {"atom": "Zr239", "bonds_angstrom": {"O231": 1.975, "O241": 1.975, "O215": 2.038, "O256": 2.12, "O132": 2.137, "O121": 2.741}, "iao_charge": 1.66, "iao_charge_in_the_clean_stack": 1.67}], "new_bonds_angstrom": {"O121–Zr239": 2.74, "O125–H290": 0.96, "Zr174–O273": 2.27, "O193–Zr283": 2.45}, "broken_bonds_angstrom": {"Zr123–O193": 3.57, "O125–Zr208": 3.37, "Zr239–O273": 3.65, "Zr239–O286": 3.23}, "largest_move_of_a_host_atom_angstrom": {"within 5 Å": 1.28, "beyond": 0.46}, "hirshfeld_spins": {"Zr144": 0.38, "Zr182": 0.33}, "hyperfine_couplings_MHz": [{"atom": "Zr144", "isotope": "Zr-91", "isotropic": -86.4, "principal_values": [-111.5, -77.5, -70.4]}, {"atom": "Zr182", "isotope": "Zr-91", "isotropic": -40.4, "principal_values": [-68.4, -29.9, -22.9]}, {"atom": "O263", "isotope": "O-17", "isotropic": -14.5, "principal_values": [-27.1, -8.4, -8.1]}, {"atom": "O215", "isotope": "O-17", "isotropic": -4.7, "principal_values": [-10.8, -1.9, -1.5]}], "included_correction_for_periodic_images_eV": -0.01, "near_atoms_angstrom": {"H290": [0.0, 0.0, 0.0], "O125": [-0.38, 0.84, 0.26], "O265": [0.88, -2.15, 0.37], "O270": [0.59, -0.1, 2.47], "O252": [0.03, -1.08, -2.39], "O277": [-1.92, -1.89, -0.24], "Zr174": [-1.17, 1.16, 2.26], "Zr182": [-1.21, 2.37, -0.96], "O286": [-2.23, 0.59, -1.67], "O197": [2.79, 0.97, 0.45], "Zr230": [-0.27, -2.96, -1.11], "Zr123": [0.59, -2.22, 2.41], "O263": [-1.26, 2.98, 1.17], "O273": [-3.1, 1.12, 1.06], "O195": [0.65, 3.39, -0.42], "Zr208": [-3.45, -0.44, -0.3], "Zr268": [2.56, 0.56, 2.53], "O193": [-2.26, -0.23, 3.24], "O142": [-1.17, -3.27, 2.06], "O164": [-0.88, 2.7, -2.89], "O121": [3.39, 1.62, -2.04], "O215": [-3.27, 2.99, -0.74], "O261": [2.29, -1.74, 3.61], "O173": [-3.72, -1.28, -2.52], "O128": [-4.3, -0.96, 1.54], "O218": [2.01, -3.68, 2.14], "O130": [-1.42, -4.49, -0.53], "O158": [0.98, -4.68, -0.53], "Zr144": [-0.37, 4.93, 0.56], "O200": [-4.46, -2.45, -0.41], "Zr283": [-4.48, 0.68, 2.73], "O256": [-5.19, 0.53, -0.94], "O247": [0.34, -3.53, 4.18], "O229": [0.09, 4.96, 2.57], "O231": [4.64, 3.16, -0.61], "Zr204": [-2.25, -1.14, 5.05], "Zr239": [-4.88, 2.43, -1.84], "O196": [-2.3, 5.32, 1.58], "O241": [-4.9, 1.84, -3.72], "O132": [-5.05, 4.5, -2.34]}}, "change of HSE06's formation energy in a cell of twice the area, eV": -0.1, "higher_forms_without_the_electronic_search": {"r²SCAN": [{"eV_higher": 0.07, "net_spin_moment_mu_B": 1, "new_bonds_angstrom": {"O121–Zr239": 2.53, "O125–Zr253": 2.23, "O125–H290": 0.97, "Zr174–O273": 2.21, "O195–Zr260": 2.71}, "broken_bonds_angstrom": {"O125–Zr174": 3.84, "O125–Zr208": 4.57, "Zr239–O273": 3.91, "Zr239–O286": 3.55}}, {"eV_higher": 0.39, "net_spin_moment_mu_B": 1, "new_bonds_angstrom": {"O124–Zr150": 2.72, "O125–H290": 0.97, "Zr174–O273": 2.33, "O190–Zr230": 2.76, "O193–Zr283": 2.47, "Zr204–O227": 2.78}, "broken_bonds_angstrom": {"Zr123–O193": 3.56, "O149–Zr268": 2.9, "Zr239–O273": 3.36}}, {"eV_higher": 0.59, "net_spin_moment_mu_B": 1, "new_bonds_angstrom": {"O270–H290": 0.97}}]}}, {"charge": "−1", "formation_energy_eV": {"HSE06": 0.8, "HISS": 0.93, "r²SCAN": 0.44}, "in_HSE06": {"net_spin_moment_mu_B": 0, "atoms": [{"atom": "H290", "bonds_angstrom": {"Zr182": 2.021, "Zr253": 2.157}, "bond_angles_degrees": [117.1], "iao_charge": -0.34}], "new_bonds_angstrom": {"Zr182–H290": 2.02, "Zr253–H290": 2.16}, "largest_move_of_a_host_atom_angstrom": {"within 5 Å": 0.41, "beyond": 0.1}, "localised_orbitals": [{"eV": -2.5, "spin": "both", "filling": 1.0, "share_on_the_near_atoms": 0.49, "largest_shares": {"H290": 0.27, "O195": 0.06, "O197": 0.05}}], "included_correction_for_periodic_images_eV": -0.12, "near_atoms_angstrom": {"H290": [0.79, 1.38, -0.76], "O125": [-1.7, 0.64, 0.57], "O265": [0.89, -2.05, 0.39], "O270": [0.78, 0.21, 2.15], "Zr182": [-1.07, 2.17, -0.88], "O252": [0.01, -1.03, -2.45], "O277": [-1.97, -1.93, -0.3], "Zr174": [-1.02, 1.11, 2.38], "O286": [-2.34, 0.65, -1.8], "Zr230": [-0.27, -2.88, -1.06], "Zr123": [0.46, -1.96, 2.39], "O197": [2.96, 1.04, 0.42], "Zr208": [-3.4, -0.34, -0.25], "O263": [-1.19, 3.03, 1.11], "Zr253": [2.43, 2.76, -0.5], "Zr268": [2.7, 0.84, 2.42], "O195": [0.53, 3.69, -0.51], "O273": [-4.23, 1.62, 0.71]}}, "change of HSE06's formation energy in a cell of twice the area, eV": 0.0, "higher_forms_without_the_electronic_search": {"r²SCAN": [{"eV_higher": 0.79, "net_spin_moment_mu_B": 0, "new_bonds_angstrom": {"Zr140–H290": 1.91, "Zr230–H290": 2.31}, "broken_bonds_angstrom": {"Zr230–O252": 3.41}}, {"eV_higher": 1.02, "net_spin_moment_mu_B": 0, "new_bonds_angstrom": {"Zr123–H290": 1.91, "Zr268–H290": 1.95}}, {"eV_higher": 1.31, "net_spin_moment_mu_B": 0, "new_bonds_angstrom": {"Zr216–H290": 1.86}}, {"eV_higher": 1.36, "net_spin_moment_mu_B": 0, "new_bonds_angstrom": {"Zr123–H290": 1.88, "O165–Zr274": 2.29, "Zr174–H290": 1.99}, "broken_bonds_angstrom": {"Zr136–O165": 2.96}}]}}], "agreement_of_the_functionals": {"formation_energies_of_one_sign": "3 of 3"}, "run_times": ["r²SCAN relaxation in our DFT code, 26 runs (289 to 290 atoms): 106 to 2,624 s each on 16 vCPUs (AMD EPYC, AMD EPYC 9755, Intel Xeon, Intel Xeon 6975P-C).", "search of the defect's forms with the learned potential PET-MAD, 2 runs (290 atoms): 499 to 654 s each on 16 vCPUs (Intel Xeon).", "r²SCAN single point with a search for lower states in our DFT code, 4 runs (289 to 290 atoms): 267 to 1,599 s each on 16 vCPUs (AMD EPYC, Intel Xeon).", "r²SCAN rough single points on the proposed forms in our DFT code, 6 runs (290 atoms): 160 to 550 s each on 16 vCPUs (AMD EPYC, Intel Xeon, Intel Xeon 6975P-C).", "r²SCAN relaxation in our DFT code (290 atoms): 22 s on one H100.", "relaxations with a learned potential, and not DFT, 6 runs (290 atoms): 10 to 24 s each on one shared H100.", "HSE06 relaxation in our DFT code, 5 runs (289 to 290 atoms): 362 to 1,289 s each on 32 vCPUs (AMD EPYC, AMD EPYC 9755).", "HSE06 single point with a search for lower states in our DFT code, 5 runs (289 to 290 atoms): 1,065 to 8,856 s each on 32 vCPUs (AMD EPYC, Intel Xeon).", "HISS single point with a search for lower states in our DFT code, 4 runs (289 to 290 atoms): 1,199 to 1,915 s each on 32 vCPUs (AMD EPYC, Intel Xeon).", "TASK single point with a search for lower states in our DFT code, 4 runs (289 to 290 atoms): 371 to 1,186 s each on 16 vCPUs (AMD EPYC, Intel Xeon, Intel Xeon Platinum 8488C).", "HSE06 relaxation in our DFT code, 4 runs (578 to 579 atoms): 58 to 151 s each on one H100."]}